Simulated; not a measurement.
{"material": "amorphous Si₀.₇Zr₀.₃O₂ on GaN", "family": "amorphous insulators on GaN and silicon carbide", "design": {"channel": "GaN", "host": "Si", "guest": "Zr", "share": 0.3, "nitrogen": 0}, "what": "one cell of amorphous Si₀.₇Zr₀.₃O₂", "formula": "Zr11O74Si26", "method": "Quenched from the melt with the learned potential PET-MAD, which also gave the vibrations, and relaxed with its cell in r²SCAN (our DFT code). The gap with vibrations is from one snapshot, so its difference from the gap at rest is noisy. A gap is at Γ. It passes over one filled level for every 20 anions, and up to as many empty ones that are spread over fewer than ten atoms. The optical permittivity is from r²SCAN in VASP.", "check_against_measurements": {"summary": "Barriers for holes were compared with 18 photoemission values from three groups, mostly of simple oxides on GaN. A change of insulator within one group's values was 0.63 eV off, against 1.03 eV for predicting no change, but among the metal oxides alone it was hardly better than predicting no change. Barriers for electrons failed the same check (1.6 eV off, no better than no change), and oxynitrides, the interface's own dipole and the other properties are unchecked.", "properties": {"barrier for holes": {"bar": "missed, with an error in a change of 0.63 eV, where 0.5 was allowed and predicting no change gives 1.03", "least_change_taken_as_resolved": "0.65 eV"}}, "failed": {"barrier for electrons": "an error in a change of 1.63 eV, against a bar of 0.50 and 1.60 for predicting no change"}}, "known_limit": "Against 12 measured cases on GaN and SiC, ten of this method's conduction edges were within about 0.8 eV, as often high as low. MgO's was about 3 eV too low, and that of an oxide of Al and Ti 1.5 eV too high. So a change in the barrier for electrons between insulators was no better than predicting none.", "caveats": ["By our own rule, a cell is partly crystallised if its cations' strongest Bragg peak is over half a perfect crystal's. Glassy ones have 0.15 to 0.4 of it, and some lie between.", "The hybrid's gaps of these glasses can miss those of real films by about 2 eV either way. Silica's is 9.9 eV against a measured 8.9 (Afanas'ev and Stesmans, 2000), and MgO's barriers on GaN are 2.3 eV for holes and 0.1 for electrons, against a measured 1.2 and 2.8 (Supardan and colleagues, 2019)."], "quench_ps": 13.8, "partly_crystallised": false, "density_g_cm3": 2.992, "optical_permittivity_zz": 2.663, "gap_ev": {"r2scan": 5.127, "hse06": 6.327, "dielectric_dependent_pbe0": 8.408, "dielectric_dependent_pbe0_with_vibrations": 8.42}, "cations": {"Si": {"anions_around": 4.0, "median_bond_angstrom": 1.625}, "Zr": {"anions_around": 5.545, "median_bond_angstrom": 2.08}}, "largest_force_left_ev_angstrom": 0.044, "structure_from_learned_potential": {"lattice_angstrom": [[11.749, 0.0, 0.0], [0.0, 11.749, 0.0], [0.0, 0.0, 11.749]], "sites_fractional": [["Si", 0.1396, 0.3535, 0.2882], ["O", 0.8676, 0.818, 0.7228], ["Zr", 0.2725, 0.6887, 0.1352], ["O", 0.7409, 0.0756, 0.7099], ["O", 0.085, 0.2947, 0.1759], ["Si", 0.4833, 0.889, 0.6997], ["Si", 0.7429, 0.3397, 0.212], ["O", 0.039, 0.1868, 0.9943], ["O", 0.6695, 0.2451, 0.2786], ["O", 0.8953, 0.8911, 0.3138], ["O", 0.4334, 0.3363, 0.6689], ["Si", 0.3811, 0.3589, 0.2682], ["Zr", 0.2509, 0.3188, 0.7238], ["O", 0.6751, 0.9055, 0.4869], ["O", 0.1304, 0.3969, 0.9824], ["O", 0.1369, 0.1805, 0.7474], ["O", 0.4584, 0.9686, 0.5875], ["O", 0.8679, 0.5674, 0.124], ["O", 0.4037, 0.3605, 0.4027], ["Si", 0.5085, 0.5685, 0.2324], ["O", 0.3, 0.8511, 0.1221], ["O", 0.34, 0.4043, 0.8571], ["Si", 0.2667, 0.9786, 0.0892], ["Si", 0.7104, 0.5393, 0.3795], ["O", 0.6588, 0.2651, 0.7942], ["O", 0.1177, 0.72, 0.0481], ["O", 0.852, 0.2777, 0.1592], ["O", 0.8962, 0.9699, 0.5243], ["O", 0.2148, 0.9736, 0.6647], ["O", 0.4798, 0.9022, 0.3754], ["Si", 0.8042, 0.9072, 0.212], ["Zr", 0.4969, 0.4072, 0.5295], ["O", 0.3571, 0.1856, 0.7965], ["O", 0.4799, 0.2312, 0.9951], ["O", 0.1028, 0.5979, 0.8651], ["Si", 0.0529, 0.7111, 0.9314], ["Si", 0.6074, 0.9559, 0.3799], ["O", 0.2568, 0.6246, 0.6679], ["Zr", 0.8125, 0.6379, 0.6346], ["O", 0.8155, 0.783, 0.1492], ["O", 0.6771, 0.3886, 0.1], ["O", 0.7294, 0.5404, 0.5166], ["Zr", 0.8864, 0.1506, 0.0578], ["Si", 0.6713, 0.2024, 0.4107], ["O", 0.4657, 0.4413, 0.1991], ["O", 0.9307, 0.4654, 0.9243], ["Si", 0.0067, 0.1431, 0.7105], ["Si", 0.0645, 0.4663, 0.8856], ["Si", 0.8511, 0.6689, 0.2166], ["Zr", 0.1628, 0.0835, 0.3457], ["O", 0.6779, 0.9311, 0.2628], ["Si", 0.9967, 0.8688, 0.7359], ["O", 0.6176, 0.8629, 0.7168], ["O", 0.7562, 0.6511, 0.314], ["Zr", 0.4952, 0.2888, 0.8389], ["Si", 0.7683, 0.1781, 0.798], ["Si", 0.1302, 0.2746, 0.0473], ["O", 0.385, 0.0521, 0.0876], ["Si", 0.3872, 0.9394, 0.4713], ["O", 0.9916, 0.1013, 0.3591], ["O", 0.7808, 0.1429, 0.9309], ["O", 0.1834, 0.034, 0.1868], ["O", 0.4229, 0.77, 0.6748], ["O", 0.3351, 0.5799, 0.0146], ["O", 0.5969, 0.5938, 0.1262], ["O", 0.0627, 0.8183, 0.8447], ["O", 0.9679, 0.6748, 0.2963], ["O", 0.5728, 0.5424, 0.357], ["O", 0.1704, 0.252, 0.3733], ["O", 0.6264, 0.3027, 0.4928], ["O", 0.0695, 0.8209, 0.6207], ["O", 0.0597, 0.4578, 0.3356], ["O", 0.0809, 0.6366, 0.4723], ["Zr", 0.2759, 0.0359, 0.811], ["O", 0.1115, 0.9305, 0.4475], ["O", 0.2131, 0.4041, 0.5826], ["Zr", 0.9695, 0.8221, 0.4397], ["O", 0.3082, 0.043, 0.4282], ["O", 0.9919, 0.007, 0.7465], ["O", 0.1822, 0.6403, 0.2688], ["O", 0.9495, 0.5637, 0.659], ["O", 0.8465, 0.0059, 0.1293], ["O", 0.429, 0.6033, 0.8104], ["O", 0.1025, 0.4151, 0.7631], ["O", 0.901, 0.2164, 0.7648], ["O", 0.2952, 0.8367, 0.5053], ["O", 0.5908, 0.0913, 0.4045], ["O", 0.8433, 0.7445, 0.5198], ["O", 0.4657, 0.5645, 0.5907], ["Si", 0.3945, 0.6386, 0.6811], ["Si", 0.1818, 0.8909, 0.5623], ["O", 0.2153, 0.9897, 0.9604], ["O", 0.2564, 0.412, 0.2436], ["O", 0.9956, 0.1583, 0.5738], ["O", 0.525, 0.4602, 0.946], ["Si", 0.3968, 0.5193, 0.9123], ["O", 0.9147, 0.6858, 0.9402], ["Si", 0.0783, 0.5952, 0.3397], ["Si", 0.9186, 0.1, 0.4731], ["Zr", 0.1235, 0.5408, 0.6202], ["Si", 0.8602, 0.5679, 0.9852], ["O", 0.4134, 0.6619, 0.2361], ["O", 0.7277, 0.5515, 0.949], ["O", 0.4204, 0.9507, 0.8056], ["O", 0.7694, 0.4351, 0.3098], ["Si", 0.6297, 0.4979, 0.0329], ["O", 0.2595, 0.2304, 0.0371], ["O", 0.3965, 0.2341, 0.213], ["Zr", 0.7511, 0.9285, 0.6331], ["Si", 0.3842, 0.1886, 0.0835], ["O", 0.7973, 0.1626, 0.4543]]}, "structure_after_r2scan": {"lattice_angstrom": [[11.556, 0.641, -0.018], [0.641, 11.95, -0.202], [-0.018, -0.202, 11.765]], "sites_fractional": [["Si", 0.1334, 0.3629, 0.2543], ["O", 0.8732, 0.8413, 0.7178], ["Zr", 0.2616, 0.6903, 0.1389], ["O", 0.7371, 0.075, 0.7194], ["O", 0.0727, 0.3457, 0.1312], ["Si", 0.5034, 0.8618, 0.6858], ["Si", 0.7515, 0.342, 0.2257], ["O", 0.0451, 0.1742, 0.996], ["O", 0.6654, 0.2694, 0.2917], ["O", 0.8963, 0.9023, 0.3125], ["O", 0.4218, 0.2839, 0.6829], ["Si", 0.3828, 0.3565, 0.2649], ["Zr", 0.2442, 0.3082, 0.7425], ["O", 0.6794, 0.9373, 0.468], ["O", 0.1409, 0.3528, 0.9187], ["O", 0.1387, 0.1748, 0.7446], ["O", 0.4708, 0.9455, 0.5803], ["O", 0.8738, 0.5746, 0.1269], ["O", 0.3804, 0.3591, 0.4003], ["Si", 0.5003, 0.5642, 0.2445], ["O", 0.3072, 0.8407, 0.1123], ["O", 0.3503, 0.4079, 0.8572], ["Si", 0.2775, 0.9707, 0.0869], ["Si", 0.7102, 0.5512, 0.3835], ["O", 0.6571, 0.271, 0.8038], ["O", 0.1068, 0.72, 0.0451], ["O", 0.8603, 0.2564, 0.1816], ["O", 0.899, 0.9797, 0.5263], ["O", 0.2285, 0.9641, 0.6616], ["O", 0.4834, 0.9243, 0.3593], ["Si", 0.8078, 0.9162, 0.2062], ["Zr", 0.4423, 0.3836, 0.5526], ["O", 0.3473, 0.1768, 0.827], ["O", 0.4882, 0.209, 0.0015], ["O", 0.1047, 0.5798, 0.8679], ["Si", 0.0457, 0.7018, 0.9272], ["Si", 0.603, 0.9852, 0.3637], ["O", 0.2511, 0.644, 0.6759], ["Zr", 0.8023, 0.6759, 0.6332], ["O", 0.8077, 0.7879, 0.1552], ["O", 0.6969, 0.3906, 0.1061], ["O", 0.7437, 0.57, 0.516], ["Zr", 0.8951, 0.1393, 0.0628], ["Si", 0.6558, 0.2187, 0.4171], ["O", 0.4709, 0.4367, 0.2134], ["O", 0.9331, 0.463, 0.9294], ["Si", 0.0106, 0.1373, 0.712], ["Si", 0.0557, 0.4569, 0.8649], ["Si", 0.8415, 0.6744, 0.2222], ["Zr", 0.1571, 0.0835, 0.3412], ["O", 0.6776, 0.9655, 0.2464], ["Si", 0.0054, 0.8705, 0.7333], ["O", 0.6458, 0.8236, 0.6816], ["O", 0.7403, 0.6565, 0.3092], ["Zr", 0.4924, 0.2766, 0.8519], ["Si", 0.7691, 0.1766, 0.8052], ["Si", 0.1301, 0.2683, 0.0266], ["O", 0.3932, 0.0389, 0.0979], ["Si", 0.3919, 0.9384, 0.4649], ["O", 0.9839, 0.1059, 0.3612], ["O", 0.7865, 0.1433, 0.937], ["O", 0.1836, 0.0262, 0.1837], ["O", 0.4427, 0.7483, 0.6713], ["O", 0.3271, 0.5675, 0.0295], ["O", 0.5817, 0.5888, 0.1353], ["O", 0.0613, 0.8009, 0.839], ["O", 0.9536, 0.679, 0.3096], ["O", 0.5715, 0.5513, 0.365], ["O", 0.1541, 0.2488, 0.3222], ["O", 0.5996, 0.3115, 0.508], ["O", 0.0817, 0.8256, 0.6148], ["O", 0.0568, 0.4649, 0.3245], ["O", 0.0852, 0.6305, 0.4752], ["Zr", 0.2929, 0.0251, 0.8082], ["O", 0.1139, 0.928, 0.4422], ["O", 0.2469, 0.4146, 0.6062], ["Zr", 0.9734, 0.8281, 0.4369], ["O", 0.2993, 0.0468, 0.4403], ["O", 0.0085, 0.0061, 0.7513], ["O", 0.1672, 0.6483, 0.2691], ["O", 0.9528, 0.6058, 0.6704], ["O", 0.8624, 0.9932, 0.1166], ["O", 0.4146, 0.6132, 0.8328], ["O", 0.0783, 0.4176, 0.7333], ["O", 0.8973, 0.2118, 0.7685], ["O", 0.311, 0.8356, 0.4909], ["O", 0.5736, 0.1185, 0.3951], ["O", 0.8401, 0.7737, 0.5165], ["O", 0.4585, 0.5327, 0.6234], ["Si", 0.3907, 0.6338, 0.6982], ["Si", 0.1911, 0.8894, 0.5553], ["O", 0.2335, 0.9846, 0.9551], ["O", 0.2552, 0.4086, 0.2232], ["O", 0.9952, 0.1549, 0.576], ["O", 0.5302, 0.4542, 0.9551], ["Si", 0.3979, 0.5177, 0.922], ["O", 0.9063, 0.6814, 0.9362], ["Si", 0.0741, 0.596, 0.341], ["Si", 0.913, 0.1056, 0.477], ["Zr", 0.1256, 0.5551, 0.6292], ["Si", 0.8571, 0.5724, 0.9896], ["O", 0.3939, 0.6572, 0.2513], ["O", 0.7227, 0.5556, 0.9616], ["O", 0.4488, 0.9349, 0.7953], ["O", 0.7801, 0.4406, 0.3181], ["Si", 0.6325, 0.4961, 0.0412], ["O", 0.2617, 0.2206, 0.0506], ["O", 0.4134, 0.2297, 0.2136], ["Zr", 0.7522, 0.9413, 0.6167], ["Si", 0.393, 0.1734, 0.0899], ["O", 0.7835, 0.1693, 0.4658]]}, "run_times": ["r²SCAN and HSE06 on the channel's crystal in our DFT code (4 atoms): 11 s on 16 vCPUs (Intel Xeon).", "melt, quench and vibrations of the glass with PET-MAD, 6 runs (111 atoms): 1,100 to 2,789 s each on 4 vCPUs (AMD EPYC, Intel Xeon).", "r²SCAN relaxation of the glass in our DFT code, 6 runs (111 atoms): 137 to 367 s each on 16 vCPUs (AMD EPYC, Intel Xeon).", "levels of the glass in our DFT code, once with HSE06 and twice with dielectric-dependent PBE0, 6 runs (111 atoms): 236 to 490 s each on 16 vCPUs (AMD EPYC, Intel Xeon).", "melt and quench of the insulator on the channel with PET-MAD, 10 runs (297 atoms): 1,369 to 2,384 s each on 16 vCPUs (AMD EPYC, Intel Xeon).", "r²SCAN relaxation of the stack in our DFT code, 10 runs (387 atoms): 359 to 660 s each on 16 vCPUs (AMD EPYC, Intel Xeon)."]}